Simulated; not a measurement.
{"conductor": "NiAl (CsCl type)", "space_group": "Pm-3m (221)", "shape": "a free-standing wire along [110]", "atoms_in_the_bare_cut's_repeat": "Al18Ni18", "nominal_diameter_nm_at_r²SCAN's_lattice": 1.15, "series": ["The wires of NiAl (CsCl type) along [110]", "Conductors' bare wires of about 1.25 nm in diameter"], "about": "The ballistic conductance counts the channels that are open along the current, with the atoms at rest. It's the most that this perfect periodic structure could pass, with ideal contacts, and isn't a resistivity: a real line conducts far less once it's longer than a mean free path, and roughness can scatter its surface's states most.", "method": "Plane-wave PAW DFT in VASP, in r²SCAN, PBEsol and RPBE, at 450 eV, with the datasets Al and Ni, about 11 Å of vacuum and no dipole correction. The structure is r²SCAN's, and in PBEsol and RPBE it's scaled evenly to that method's own bulk volume, without being relaxed again. The self-consistent run, which gives the work function, has a Gaussian smearing of 0.06 eV, and k-points that span 60 Å or more. In its fixed potential we took the bands and their slopes at 48 k-points in r²SCAN, on a mesh that is 3 times as fine near the Fermi level. Our own script then continued each level linearly across its cell of that mesh, found the chemical potential at 300 K, and averaged the number of open channels over the electrons' energies. The bulk's values are calculated likewise, along the same direction. The nominal diameter and cross-section are those of a cylinder that holds the conductor's atoms at the bulk's mean volume for an atom. The excess energy is at 0 K, over as much of the bulk crystal as its atoms make. 1 fΩ m² is 10⁻¹⁵ Ω m², and one quantum is 77.5 µS.", "structure_found_by": "Of the round cuts of about this diameter through the crystal, we took the one that breaks the fewest bonds for its girth and keeps near the formula, by a count of bonds and not by DFT. It keeps r²SCAN's bulk lattice along its axis, in the shortest repeat. PBEsol relaxed all its atoms, both as cut and from a shaken start with no symmetry. The shaken one ended no lower, to within 10 meV, so r²SCAN then relaxed the other. Longer repeats and other packings weren't searched, so it needn't be the lowest form, and a real wire might reconstruct or break up. r²SCAN's relaxation has 0.1 eV of smearing, and k-points that span 40 Å or more. With those it also tried a start with parallel moments and one with mixed signs. The cell is 0.004 eV lower with moments, so it was relaxed again with them, and the other methods start from those. Each method's final run also started from larger moments, whose state is taken, with no further relaxation, if it's over 3 meV lower. Another magnetic order may be lower still.", "tests": "Our sums gave free electrons' exact conductance within 1% in one, two and three dimensions, but they can miscount at a node or a small gap, usually upwards, unless the mesh there is very fine. Several metals' bulk conductances are within about 1% of those that a second code, our DFT code, gave by another method, and CoSi's and CuAl2's within 3%. A finer mesh moved most tested bulks' by at most about 1%. In six wires, of Cu, Ru, Mo, NiAl, CoSi and NbAs, a cutoff of 600 eV, 5 Å more vacuum or denser k-points in the self-consistent run moved r²SCAN's conductance by at most 1.3%, its excess energy by 0.2% and its work function by 0.09 eV (2%). Two other settings matter more. ", "lab_check": "The conductance hasn't been checked against measurements. The work functions missed our check, on 24 clean faces of ten elements, in films of 1.5 nm or more, against Derry, Kern and Worth's recommended values (as arXiv:1902.07811 quotes them). On average r²SCAN's were 0.28 eV (5.9%) off, PBEsol's 0.20 eV (4.2%) and RPBE's 0.41 eV (8.7%), mostly too low, where our mark was 5%. Their changes between faces were 38 to 43% off, against a mark of 35%, though about 89% had the right sign.", "doubts": ["Some of these results are doubtful; see the notes after them."], "results": {"r²SCAN": {"ballistic_conductance_along": {"[110]": {"in_quanta_of_2e2_over_h": 10.7, "per_area_of_the_cross_section_per_fOhm_m2": 0.793, "the_bulk's_per_fOhm_m2": 1.03, "over_the_bulk's": 0.771, "quanta_with_the_chemical_potential_shifted_by_eV": {"-0.2": 9.89, "-0.1": 11.3, "+0.1": 10.2, "+0.2": 10.4}, "percent_in_the_up_spin": 48, "conductivity_over_the_bulk's_if_all_states_had_one_lifetime": 0.407}}, "density_of_states_at_the_chemical_potential_per_eV_and_atom_of_the_conductor": 0.611, "the_bulk's_density_of_states": 0.391, "work_function_eV": 4.48, "excess_energy_eV_per_atom": 0.598, "excess_energy_per_nominal_surface_J_m2": 2.36, "moments_in_the_atoms'_spheres_muB": {"least": 0.0, "most": 0.22, "sum": 0.47}}, "PBEsol": {"lengths_scaled_by": 1.0003, "ballistic_conductance_along": {"[110]": {"in_quanta_of_2e2_over_h": 11.9, "per_area_of_the_cross_section_per_fOhm_m2": 0.882, "the_bulk's_per_fOhm_m2": 1.03, "over_the_bulk's": 0.855, "quanta_with_the_chemical_potential_shifted_by_eV": {"-0.2": 10.1, "-0.1": 12.4, "+0.1": 9.7, "+0.2": 10.2}, "conductivity_over_the_bulk's_if_all_states_had_one_lifetime": 0.444}}, "density_of_states_at_the_chemical_potential_per_eV_and_atom_of_the_conductor": 0.713, "the_bulk's_density_of_states": 0.401, "work_function_eV": 4.5, "excess_energy_eV_per_atom": 0.602, "excess_energy_per_nominal_surface_J_m2": 2.37, "moments_in_the_atoms'_spheres_muB": "none"}, "RPBE": {"lengths_scaled_by": 1.0186, "ballistic_conductance_along": {"[110]": {"in_quanta_of_2e2_over_h": 12.2, "per_area_of_the_cross_section_per_fOhm_m2": 0.875, "the_bulk's_per_fOhm_m2": 0.997, "over_the_bulk's": 0.878, "quanta_with_the_chemical_potential_shifted_by_eV": {"-0.2": 10.5, "-0.1": 12.3, "+0.1": 10.1, "+0.2": 9.97}, "conductivity_over_the_bulk's_if_all_states_had_one_lifetime": 0.453}}, "density_of_states_at_the_chemical_potential_per_eV_and_atom_of_the_conductor": 0.779, "the_bulk's_density_of_states": 0.425, "work_function_eV": 4.33, "excess_energy_eV_per_atom": 0.5, "excess_energy_per_nominal_surface_J_m2": 1.9, "moments_in_the_atoms'_spheres_muB": "none"}}, "agreement_on_the_conductance_per_area": {"[110]": {"range_across_methods_as_percent_of_their_mean": 10, "it_is": "below the bulk's in every method"}}, "inside_the_wire": {"about": "In r²SCAN. The shares of the conductance along [110] weigh each state by its projections on the atoms' spheres, which favour d orbitals.", "a_bond_joins_atoms_of_the_ideal_cut_within_A": 2.97, "percent_of_the_bulk's_bonds_lost": 22, "mean_change_in_a_bond's_length_percent": -1.3, "widest_distance_across_between_nuclei_A": 10.5, "percent_of_atoms_that_lost_a_bond": 67, "percent_of_the_conductance_on_those": 68}, "structure_in_r²SCAN": {"repeat_A": [[4.0469, 0.0, 0.0]], "currents'_directions": {"[110]": [1.0, 0.0, 0.0]}, "atoms_A": [["Ni", 0.0, 5.45, 8.786], ["Al", 2.023, 5.45, 10.132], ["Al", 2.023, 5.45, 7.298], ["Ni", 2.023, 7.447, 8.747], ["Ni", 2.023, 3.453, 8.746], ["Al", 0.0, 7.473, 10.153], ["Al", 0.0, 3.426, 10.153], ["Ni", 0.0, 5.449, 11.537], ["Al", 0.0, 7.416, 7.365], ["Al", 0.0, 3.484, 7.364], ["Ni", 0.0, 5.451, 5.86], ["Ni", 2.023, 7.41, 11.504], ["Ni", 2.023, 3.489, 11.504], ["Ni", 2.023, 7.459, 5.85], ["Ni", 2.023, 3.443, 5.849], ["Al", 2.023, 5.45, 12.964], ["Ni", 0.0, 9.412, 8.745], ["Ni", 0.0, 1.488, 8.745], ["Al", 2.023, 9.599, 10.132], ["Al", 2.023, 1.301, 10.132], ["Al", 2.023, 9.536, 7.322], ["Al", 2.023, 1.365, 7.321], ["Al", 0.0, 7.531, 13.079], ["Al", 0.0, 3.368, 13.079], ["Al", 2.023, 5.451, 4.469], ["Ni", 0.0, 9.367, 11.5], ["Ni", 0.0, 1.533, 11.5], ["Al", 0.0, 7.492, 4.574], ["Al", 0.0, 3.409, 4.574], ["Ni", 0.0, 9.286, 6.089], ["Ni", 0.0, 1.615, 6.088], ["Ni", 0.0, 5.449, 14.277], ["Al", 2.023, 9.36, 12.907], ["Al", 2.023, 1.54, 12.907], ["Ni", 2.023, 7.323, 14.288], ["Ni", 2.023, 3.577, 14.289]], "their_moments_muB": [0.01, 0.0, 0.0, 0.01, 0.01, 0.0, 0.0, 0.03, 0.0, 0.0, 0.04, 0.01, 0.01, 0.02, 0.02, 0.0, 0.02, 0.02, 0.0, 0.0, 0.0, 0.0, 0.0, 0.0, 0.0, 0.01, 0.01, 0.0, 0.0, 0.0, 0.0, 0.23, 0.0, 0.0, 0.05, 0.05]}, "notes_on_the_results": {"doubts": ["It has moments in r²SCAN, unlike the bulk in these runs. r²SCAN tends to overestimate a metal's moments, so they may be too large or spurious.", "The methods differ by over half on the largest moment, which is part of their spread.", "Its moments gain only 4 meV, on few k-points, and weren't checked on denser ones, which removed some such gains in other wires."]}, "run_times": ["r²SCAN relaxation of a bulk crystal, in VASP, 2 runs (2 atoms): 11 to 27 s each on 16 vCPUs (AMD EPYC).", "r²SCAN bands of a bulk crystal, in VASP (2 atoms): 209 s on 16 vCPUs (AMD EPYC).", "PBEsol relaxation of a bulk crystal, in VASP, 2 runs (2 atoms): 7 to 8 s each on 16 vCPUs (AMD EPYC).", "PBEsol bands of a bulk crystal, in VASP (2 atoms): 84 s on 16 vCPUs (AMD EPYC).", "RPBE relaxation of a bulk crystal, in VASP, 2 runs (2 atoms): 8 to 10 s each on 16 vCPUs (AMD EPYC).", "RPBE bands of a bulk crystal, in VASP (2 atoms): 85 s on 16 vCPUs (AMD EPYC).", "PBEsol relaxation of a wire, in VASP, 2 runs (36 atoms): 663 to 832 s each on 32 vCPUs (AMD EPYC).", "r²SCAN relaxation of a wire, in VASP, 2 runs (36 atoms): 798 to 1,173 s each on 32 vCPUs (AMD EPYC).", "r²SCAN single point of a wire, in VASP, 3 runs (36 atoms): 759 to 1,208 s each on 32 vCPUs (AMD EPYC).", "r²SCAN bands of a wire, in VASP (36 atoms): 6,973 s on 32 vCPUs (AMD EPYC).", "r²SCAN single point of a bulk crystal, in VASP (2 atoms): 70 s on 16 vCPUs (AMD EPYC).", "PBEsol bands of a wire, in VASP (36 atoms): 2,290 s on 32 vCPUs (Intel Xeon).", "PBEsol single point of a wire, in VASP (36 atoms): 524 s on 32 vCPUs (AMD EPYC).", "PBEsol single point of a bulk crystal, in VASP (2 atoms): 37 s on 16 vCPUs (AMD EPYC).", "RPBE bands of a wire, in VASP (36 atoms): 3,283 s on 32 vCPUs (AMD EPYC).", "RPBE single point of a wire, in VASP (36 atoms): 1,010 s on 32 vCPUs (AMD EPYC).", "RPBE single point of a bulk crystal, in VASP (2 atoms): 34 s on 16 vCPUs (AMD EPYC)."]}